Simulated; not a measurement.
{"formula": "AgZnF4", "space_group": "P2_1/c", "property": "relaxed structure and formation energy", "method": {"name": "r²SCAN", "program": "dft", "known_error": "On oxides and halides in our tests, it missed measured formation enthalpies by 0.07 eV per atom and volumes by 1% on average. Its competing phases and elements may have used any of our builds. Put on one zero, their energies agreed within 0.13 meV per atom in nine of ten, but about one magnetic run in fifty ended in another state."}, "notes": ["DFT took every step of the relaxation. No distortion of lower symmetry was looked for, except any that an order of spins or orbitals brings, so the crystal may be unstable against one.", "The hull is built from a list of measured and predicted phases of these elements, in the same method. Most of those were relaxed by a learned potential and then loosely by DFT, which in a few left the potential's cell as it was.", "In our tests the cohesive energies of 22 transition metals missed by 0.4 eV per atom on average, and a compound carries its elements' errors in proportion.", "A label such as F1 counts that element's sites, in the structure's order.", "The formation energy is relative to fcc Ag, hcp Zn and F₂ molecules.", "Its gap is called direct or indirect in the zone of the magnetic cell, which is twice as large as the crystal's primitive cell and folds its bands.", "r²SCAN can choose the wrong magnetic order, or give one to a crystal that really has none."], "caution": "Some of these results are doubtful; see the notes after them.", "values": {"formation_energy_eV_per_atom": -1.931, "energy_above_hull_meV_per_atom": 29, "cohesive_energy_eV_per_atom": 3.24, "band_gap_eV": 0.95, "gap_is_direct": false, "least_direct_gap_eV": 1.04, "density_g_per_cm3": 5.36, "volume_Å3_per_atom": 12.87, "magnetic_order": "antiferromagnetic", "kind_of_order_is_decided_in_this_method": true, "net_moment_μB_per_formula_unit": 0.0, "dimensions_of_bonding": 3, "is_polar": false, "nearest_neighbours_Å": {"Zn–F": 1.97, "Ag–F": 2.05}, "neighbours": {"Ag": "6 F (2 at 2.05, 2 at 2.24 and 2 at 2.42 Å) [AgF₆ octahedron, uneven bonds, angles 70 to 110°]", "Zn": "6 F (2 at 1.97, 2 at 2.06 and 2 at 2.07 Å) [ZnF₆ octahedron, angles 83 to 97°]", "F1": "1 Zn at 1.97 Å and 2 Ag at 2.05 and 2.42 Å", "F2": "2 Zn at 2.06 and 2.07 Å and 1 Ag at 2.24 Å"}, "shortest_distances_of_other_pairs_Å": {"Ag–Zn": 3.42, "Ag–Ag": 3.8, "Zn–Zn": 3.8}, "lowest_mixture_of_other_formulas": [{"formula": "AgF2", "space_group": "Pbca", "share_of_atoms": 0.5, "formation_energy_eV_per_atom": -1.328, "structure_is_from": "the Materials Project"}, {"formula": "ZnF2", "space_group": "P4_2/mnm", "share_of_atoms": 0.5, "formation_energy_eV_per_atom": -2.591, "structure_is_from": "the Materials Project"}], "energy_above_that_mixture_meV_per_atom": 29, "lower_form_from_a_second_start": {"space_group": "P2_1/c", "cell": {"a": 5.478, "b": 4.98, "c": 5.426, "beta": 99.77}, "sites": [["Ag", "2a", 0, 0, 0], ["Zn", "2d", 0.5, 0, 0.5], ["F", "4e", 0.1518, 0.1614, 0.357], ["F", "4e", 0.371, 0.8057, 0.7736]]}}, "structure": {"cell": {"a": 5.667, "b": 4.917, "c": 5.791, "beta": 106.8}, "sites": [["Ag", "2a", 0, 0, 0], ["Zn", "2d", 0.5, 0, 0.5], ["F", "4e", 0.1707, 0.1686, 0.4062], ["F", "4e", 0.3639, 0.6986, 0.6757]], "relaxed_in": "r²SCAN", "before_relaxation": {"source": "a calculated one, made by putting other elements into a structure from the Materials Project or the Crystallography Open Database and relaxing it with the learned potential PET-OMat", "space_group": "P2_1/c", "cell": {"a": 6.033, "b": 4.946, "c": 5.77, "beta": 108.1}, "sites": [["Ag", "2a", 0, 0, 0], ["Zn", "2d", 0.5, 0, 0.5], ["F", "4e", 0.1539, 0.1793, 0.3572], ["F", "4e", 0.3787, 0.7353, 0.6995]]}}, "notes_on_the_results": {"notes": ["Through its 6 F, Ag shares edges with 2 Zn, and corners with 4 Ag (Ag–F–Ag 116°) and 4 Zn. Through its 6 F, Zn shares edges with 2 Ag, and corners with 4 Ag and 4 Zn (Zn–F–Zn 134°).", "Started from a learned potential's guess instead, DFT relaxes the crystal into another form, with space group P2_1/c and 12.16 Å³ per atom, which is 3 meV per atom lower. That form is antiferromagnetic, with moments of up to 0.52 μB within atomic spheres.", "Neighbours in that form: Ag has 8 F (4 at 2.09 to 2.13 and 4 at 2.72 to 2.76 Å). Zn has 6 F (2 at 2.00, 2 at 2.01 and 2 at 2.09 Å) [ZnF₆ octahedron, angles 82 to 98°]. F1 has 2 Ag at 2.09 and 2.13 Å and 1 Zn at 2.09 Å. F2 has 2 Zn at 2.00 and 2.01 Å (134° apart) and 2 Ag at 2.72 and 2.76 Å. The shortest Ag–Zn distance is 3.51 Å, Ag–Ag 3.68 Å and Zn–Zn 3.68 Å.", "The other values and the later notes are of the crystal, and not of that form.", "Another structure of this formula, one from Alexandria in space group P2_1/c too, lies 2 meV per atom below the crystal, which counts as a tie, and its volume is about 6% smaller.", "Without a U, the gap in r²SCAN of a compound with moments on an open d shell can be several times too narrow."]}, "run_times": {"relaxation_and_ground_state": ["The learned potential PET-MAD, first guess at the structure, which DFT may not use (12 atoms): 17 s on 4 vCPUs (AMD EPYC).", "r²SCAN single point, 11 runs (12 atoms): from 11 s (64 k-points, spin-polarised) to 19 s (150 k-points, spin-polarised, light settings) on 4 vCPUs (AMD EPYC), summing to 2.8 min.", "r²SCAN single point, 30 runs (spin-polarised): from 6 s (12 atoms, 200 k-points, light settings) to 28 s (24 atoms, 128 k-points) on 16 vCPUs (AMD EPYC), summing to 6.3 min.", "r²SCAN relaxation, 4 runs (spin-polarised): from 16 s (12 atoms, 120 k-points, 7 steps) to 23 s (24 atoms, 64 k-points, 7 steps) on 16 vCPUs (AMD EPYC), summing to 79 s.", "r²SCAN single point with band energies, 3 runs (24 atoms, 128 k-points, spin-polarised): from 36 s (bands at 10 k-points) to 83 s (bands at 142 k-points) on 16 vCPUs (AMD EPYC), summing to 2.7 min.", "Together these used 3.0 vCPU-hours."]}}